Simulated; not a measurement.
{"formula": "AgMgF3", "space_group": "R-3c", "property": "relaxed structure and formation energy", "method": {"name": "r²SCAN", "program": "dft", "known_error": "On oxides and halides in our tests, it missed measured formation enthalpies by 0.07 eV per atom and volumes by 1% on average. Its competing phases and elements may have used any of our builds. Put on one zero, their energies agreed within 0.13 meV per atom in nine of ten, but about one magnetic run in fifty ended in another state."}, "notes": ["A learned potential took the relaxation's first steps, and DFT finished it. No distortion of lower symmetry was looked for, except any that an order of spins or orbitals brings, so the crystal may be unstable against one.", "The hull is built from a list of measured and predicted phases of these elements, in the same method. Most of those were relaxed by a learned potential and then loosely by DFT, which in a few left the potential's cell as it was.", "In our tests the cohesive energies of 22 transition metals missed by 0.4 eV per atom on average, and a compound carries its elements' errors in proportion.", "The formation energy is relative to fcc Ag, hcp Mg and F₂ molecules.", "The relaxed crystal is itself among the listed phases, one from the Materials Project.", "r²SCAN puts Cu's and Ag's filled d levels too high, so such a compound's gap is typically 1 to 2 eV too narrow, and can close."], "values": {"formation_energy_eV_per_atom": -2.775, "energy_above_hull_meV_per_atom": 0, "cohesive_energy_eV_per_atom": 4.22, "band_gap_eV": 2.76, "gap_is_direct": false, "least_direct_gap_eV": 3.15, "density_g_per_cm3": 5.27, "volume_Å3_per_atom": 11.91, "magnetic_order": "none", "dimensions_of_bonding": 3, "is_polar": false, "nearest_neighbours_Å": {"Mg–F": 1.98, "Ag–F": 2.43}, "neighbours": {"Ag": "9 F (3 at 2.43 and 6 at 2.78 Å) [3 more F at 3.10 Å]", "Mg": "6 F at 1.98 Å [MgF₆ octahedron]", "F": "2 Mg at 1.98 Å (161° apart) and 3 Ag (1 at 2.43 and 2 at 2.78 Å)"}, "shortest_distances_of_other_pairs_Å": {"Ag–Mg": 3.38, "Ag–Ag": 3.91, "Mg–Mg": 3.91}, "lowest_mixture_of_other_formulas": [{"formula": "MgF2", "space_group": "P4_2/mnm", "share_of_atoms": 0.6, "formation_energy_eV_per_atom": -3.835, "structure_is_from": "the Materials Project"}, {"formula": "AgF", "space_group": "P6_3/mmc", "share_of_atoms": 0.4, "formation_energy_eV_per_atom": -1.159, "structure_is_from": "our own calculations"}], "energy_above_that_mixture_meV_per_atom": -11}, "structure": {"cell": {"a": 5.527, "c": 13.507}, "sites": [["Ag", "6a", 0, 0, 0.25], ["Mg", "6b", 0, 0, 0], ["F", "18e", 0.4398, 0, 0.25]], "relaxed_in": "r²SCAN", "before_relaxation": {"source": "a calculated one from the Materials Project", "space_group": "R-3c", "cell": {"a": 5.515, "c": 13.549}, "sites": [["Ag", "6a", 0, 0, 0.25], ["Mg", "6b", 0, 0, 0], ["F", "18e", 0.4384, 0, 0.25]]}}, "notes_on_the_results": {"notes": ["Through its 9 F, Ag shares faces with 2 Mg, edges with 6 Ag and 6 Mg, and corners with 6 Ag. Through its 6 F, Mg shares faces with 2 Ag, edges with 6 Ag, and corners with 6 Mg (Mg–F–Mg 161°).", "The AgF in the mixture lies 20 meV per atom below a measured form, which is in space group Fm-3m (COD 9008598).", "Learned potentials relaxed some other structures of this formula and put them higher, and DFT didn't calculate them, so one may still be lower. The nearest are in space groups Pm-3m and R-3, and are estimated to lie about 15 and 45 meV per atom higher.", "No moments survive from a start with parallel spins.", "The band gap is indirect, from a point near k = (0, 0.52, 0.03) to Γ. The least direct gap lies at Γ. Here k is in the reciprocal axes of the conventional cell."]}, "run_times": {"relaxation_and_ground_state": ["r²SCAN single point, 2 runs (10 atoms): 6 s (4×4×4 k-mesh, spin-polarised) and 12 s (7×7×7 k-mesh) on 4 vCPUs (Intel Xeon).", "r²SCAN relaxation (10 atoms, 4×4×4 k-mesh, 5 steps): 6 s on 4 vCPUs (Intel Xeon 6975P-C).", "r²SCAN single point with band energies, 2 runs (10 atoms, 4×4×4 k-mesh): 5 s (bands at 21 k-points) and 6 s (bands at 61 k-points) on 4 vCPUs (Intel Xeon 6975P-C).", "Together these used 2.3 vCPU-minutes."]}}